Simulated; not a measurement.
{"formula": "BaPr2ZnO5", "space_group": "I4/mcm", "property": "Bader charges", "method": {"name": "r²SCAN, with Bader's analysis of the density", "program": "our DFT code", "known_error": "In our tests on ten compounds of lanthanides with 4f in the core, our DFT code's charge on the lanthanide was 0.03 to 0.08 e higher than VASP's, and no other element's differed by more."}, "notes": ["A Bader charge is not an oxidation state: in a salt it's usually smaller, and in an alloy it also counts how the atoms share the space.", "Our own script averages the atoms' charges, and gives any maximum of the density on a bond between two like atoms of a non-metal or metalloid to those atoms.", "The remaining notes are on the crystal's structure and ground state.", "Pr is calculated as trivalent, with its 4f electrons held in the core, so their moment and levels are left out. Its PAW file is pslibrary's, regenerated with an added f projector that was set by agreement with VASP.", "Pr's filled 4f level can really lie above the anions' bands, and narrow the gap greatly.", "The gap in r²SCAN is usually too narrow, unless a real 4f level lies inside it."], "structure": {"cell": {"a": 6.831, "c": 11.589}, "sites": [["Ba", "4a", 0, 0, 0.25], ["Pr", "8h", 0.1724, 0.6724, 0], ["Zn", "4b", 0, 0.5, 0.25], ["O", "4c", 0, 0, 0], ["O", "16l", 0.144, 0.644, 0.3677]], "relaxed_in": "r²SCAN", "starting_structure": "a calculated one from the Open Quantum Materials Database"}, "values": {"mean_charges_e": {"Ba": 1.55, "Pr": 2.14, "Zn": 1.2, "O": -1.41}, "mean_basin_volumes_Å3": {"Ba": 22.9, "Pr": 16.4, "Zn": 10.6, "O": 13.8}}, "ground_state": {"method": "r²SCAN", "program": "our DFT code", "energy_above_hull_meV_per_atom": 0, "magnetic_order_without_4f_moments": "none"}, "run_times": {"this_property": ["Our DFT code, r²SCAN single point with Bader charges (18 atoms, 144 k-points): 24 s on 4 vCPUs (AMD EPYC)."]}}